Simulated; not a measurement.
{"formula": "Sn4SiTe6", "space_group": "Cc", "property": "electric field gradients and quadrupole couplings", "method": {"name": "r²SCAN+rVV10", "program": "dft", "known_error": "In our tests on 74 crystals, 83 quadrupole couplings of various elements lay typically 10% from the measured ones, and within 25% four times in five, though small ones can be far off."}, "notes": ["The gradients are for atoms at rest. Vzz is the tensor's principal value of largest size. A site's number counts its element's sites in the structure's order.", "Spin–orbit coupling is left out, which can move the gradients at and beside Sn and Te. In our tests it moved some heavy elements' by next to nothing, and Bi's in Bi₂Se₃ by over half.", "The remaining notes are on the crystal's structure and ground state.", "Without spin–orbit coupling, a narrow gap in r²SCAN+rVV10 of a compound of Sb, Te, Hg or Tl can be too wide as well as too narrow.", "With spin–orbit coupling a gap in r²SCAN+rVV10 is usually too narrow, so it needn't be nearer the real one than the gap without."], "caution": "Some of these results are doubtful; see the notes after them.", "values": {"sites": {"Sn1": {"Vzz_1e21_V_per_m2": -10.9, "asymmetry": 0.84}, "Sn2": {"Vzz_1e21_V_per_m2": 2.89, "asymmetry": 0.55}, "Sn3": {"Vzz_1e21_V_per_m2": -2.76, "asymmetry": 0.83}, "Sn4": {"Vzz_1e21_V_per_m2": -12.0, "asymmetry": 0.36}, "Si": {"Vzz_1e21_V_per_m2": -1.26, "asymmetry": 0.69, "Vzz_axis": "at 16° to its shortest bond (to Te)"}, "Te1": {"Vzz_1e21_V_per_m2": -21.5, "asymmetry": 0.33}, "Te2": {"Vzz_1e21_V_per_m2": 32.3, "asymmetry": 0.97}, "Te3": {"Vzz_1e21_V_per_m2": 7.21, "asymmetry": 0.44}, "Te4": {"Vzz_1e21_V_per_m2": -40.0, "asymmetry": 0.78}, "Te5": {"Vzz_1e21_V_per_m2": 24.9, "asymmetry": 0.79}, "Te6": {"Vzz_1e21_V_per_m2": 30.9, "asymmetry": 0.68}}}, "structure": {"cell": {"a": 18.195, "b": 7.406, "c": 13.679, "beta": 120.86}, "sites": [["Sn", "4a", 0, 0.1056, 0], ["Sn", "4a", 0.0014, 0.3537, 0.2703], ["Sn", "4a", 0.179, 0.1315, 0.7968], ["Sn", "4a", 0.322, 0.287, 0.2002], ["Si", "4a", 0.2514, 0.2435, 0.5826], ["Te", "4a", 0.0212, 0.2454, 0.8137], ["Te", "4a", 0.0916, 0.2422, 0.5199], ["Te", "4a", 0.1445, 0.2491, 0.2073], ["Te", "4a", 0.2779, 0.5111, 0.4974], ["Te", "4a", 0.3149, 0.0116, 0.0304], ["Te", "4a", 0.343, 0.2648, 0.7957]], "relaxed_in": "r²SCAN+rVV10", "starting_structure": "a calculated one from the Alexandria database"}, "ground_state": {"method": "r²SCAN+rVV10", "program": "dft", "energy_above_hull_meV_per_atom": 125, "magnetic_order": "none"}, "notes_on_the_results": {"notes": ["By Löwdin's projections, Si's p orbital along the axis of Vzz holds 0.85 electrons, and the two across it 0.83 each on average. These counts move charge from anions to cations, so they compare only between sites with like neighbours, and to about 0.03 electron. In our tests an imbalance of under 0.2 electron followed the gradient poorly.", "Where the asymmetry is near 1, Vzz's sign and axis say little.", "The remaining notes are on the crystal's structure and ground state.", "The crystal's relaxation moved far from the starting structure.", "The ground state's band edges weren't searched for again with spin–orbit coupling, so its gap with that may be too wide."]}, "run_times": {"this_property": ["r²SCAN+rVV10 single point with electric field gradients (22 atoms, 60 k-points): 53 s on 16 vCPUs (Intel Xeon).", "r²SCAN+rVV10 single point (22 atoms, 60 k-points): 55 s on 16 vCPUs (Intel Xeon).", "Together these used 29 vCPU-minutes."]}}